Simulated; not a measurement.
{"formula": "Ta2O5", "space_group": "C2/m", "property": "refractive index and optical absorption", "method": {"name": "r²SCAN+rVV10 by independent particles, moved to HSE06's gap, without excitons, local fields, phonons or spin–orbit coupling", "program": "dft", "known_error": "In our tests on 54 crystals with direct gaps over 1.2 eV, it missed the refractive index measured below the gap by 3% on average, while Abbe numbers were about a quarter too high, and absorption near the edge was often only half the measured."}, "notes": ["The onsets share the error of HSE06's gap. In our tests on 25 oxides of early transition metals to which it gave 2 to 4 eV, HSE06 missed the measured gap, mostly an edge of absorption, by 0.4 eV on average, and was usually too wide.", "The remaining notes are on the crystal's structure and ground state.", "The gap in r²SCAN+rVV10 is typically 20 to 30% too narrow, by our tests."], "caution": "Some of these results are doubtful; see the notes after them.", "structure": {"cell": {"a": 38.951, "b": 3.83, "c": 3.868, "beta": 90.11}, "sites": [["Ta", "4i", 0.0487, 0, 0.0242], ["Ta", "4i", 0.2847, 0, 0.0279], ["Ta", "4i", 0.382, 0, 0.0299], ["O", "2a", 0, 0, 0], ["O", "4i", 0.0499, 0, 0.5059], ["O", "4i", 0.1049, 0, 0.9948], ["O", "4i", 0.2284, 0, 0.9971], ["O", "4i", 0.2834, 0, 0.51], ["O", "4i", 0.3333, 0, 0.0074], ["O", "4i", 0.3832, 0, 0.5119], ["O", "4i", 0.4383, 0, 0.0009]], "relaxed_in": "r²SCAN+rVV10", "starting_structure": "a calculated one from the Materials Project"}, "values": {"refractive_index_at_long_wavelengths": 2.09, "electronic_permittivity": 4.35, "refractive_index_at_589_nm": 2.15, "refractive_index_at_589_nm_by_polarisation": {"along b": 2.04, "along a": 2.05, "along c": 2.34}, "birefringence_at_long_wavelengths": 0.257, "birefringence_at_589_nm": 0.298, "abbe_number": 25, "onset_of_direct_absorption_at_1_per_μm_eV": 4.74, "onset_above_band_gap_eV": 0.92, "onset_of_direct_absorption_at_10_per_μm_eV": 4.82, "direct_absorption_at_589_nm_per_μm": 0, "efficiency_of_an_ideal_solar_cell_0.5_μm_thick_by_direct_absorption_percent": 0.0}, "measured": ["Measured on Ta2O5 (phase not stated): electronic permittivity 4.84 (from refractive index squared).", "Measured on Ta2O5 (phase not stated): electronic permittivity 4.8.", "Measured on Ta2O5 (phase not stated): refractive index 2.24 (single crystal, at 514.5 nm).", "Measured on Ta2O5 (phase not stated): refractive index 2.27 (at 488 nm).", "Measured on Ta2O5 (phase not stated): refractive index 2.28 (at 400 nm)."], "ground_state": {"method": "r²SCAN+rVV10", "program": "dft", "energy_above_hull_meV_per_atom": 34, "magnetic_order": "none"}, "notes_on_the_results": {"notes": ["Every transition is moved up by 1.01 eV, which makes the least direct gap 4.48 eV, as in HSE06. The band gap in HSE06 is 3.82 eV, and without phonons nothing is absorbed between the two.", "The transition across r²SCAN+rVV10's least direct gap, at Γ, is forbidden or nearly so: its Kane energy 2|p|²/m is under 0.01 eV. The first transition at that point whose mean Kane energy is 1 eV or more lies 0.37 eV higher.", "Some polarisation reaches 1 per μm at 4.72 eV, and at 4.88 eV all of them do, a spread of 0.16 eV. The first polarisation lies at 4° from c and the last along a, 85° apart.", "Up to 11 eV, the mean ε₂, smoothed, has peaks of 6.8 at 6.8 eV and 6.4 at 7.6 eV.", "Spin–orbit coupling, which is left out, narrows the least direct gap by 0.07 eV, and may move the onsets by as much.", "The remaining notes are on the crystal's structure and ground state.", "The crystal's relaxation began in space group C2 with 21 atoms in the primitive cell, and ended within 0.03 Å of the higher symmetry of space group C2/m.", "The crystal's strongest bonds, judged by their lengths, formed layers before its relaxation, and now form a three-dimensional network.", "The crystal lies 34 meV per atom above another structure of this formula, one built by analogy with a form of Nb₂O₅, in space group C2/c."]}, "run_times": {"this_property": ["HSE06 single point with band energies (21 atoms, 49 k-points, bands at 7 k-points): 54 s on 16 vCPUs (AMD EPYC).", "r²SCAN+rVV10 single point with independent-particle optics, 2 runs (21 atoms, 81 k-points): 18 s (1 k-point for the optics, 63 empty bands) and 6.6 min (93 empty bands) on 16 vCPUs (AMD EPYC).", "Together these used 2.1 vCPU-hours."]}}